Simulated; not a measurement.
{"formula": "NaS2", "space_group": "I-42d", "property": "surface energy and band edges", "of": {"face": "(1 1 2)", "terminations": ["half a plane of Na, with Na at 0.18 Å and S at 0.67 Å beneath it as cut", "half a plane of Na, with Na at 0.35 Å and S at 0.45 Å beneath it as cut"]}, "method": {"name": "r²SCAN on a slab, with HSE06 for the band edges that are marked so", "program": "dft", "known_error": "In our tests on ten faces, ionisation energies were on average 0.4 eV off in HSE06 and 0.8 in r²SCAN, and up to 1.1 and 1.7 too low (MgO), and seven faces' affinities 0.3 and 0.4 eV off on average, and up to 0.9 and 1.2; the surface energy is untested."}, "notes": ["The band edges are the crystal's own, and leave out the face's states in the gap, which either side may hold.", "The cut leaves half of one plane on each side, and a face that ends in a whole plane can have very different values.", "The cut breaks 21.3 Na–S (2.83 to 3.53 Å) bonds per nm², for the two new faces together.", "The slab's two sides differ, so its energy and stress are their means, and any pair of numbers is in the order of the terminations.", "The slab is bare and stoichiometric. A learned potential (PET-OMat) chose its cut and starting positions, from which r²SCAN relaxed it, with its middle held. A reconstruction may have been missed.", "The remaining notes are on the crystal's structure and ground state.", "The gap in r²SCAN is typically 20 to 30% too narrow, by our tests."], "caution": "Some of these results are doubtful; see the notes after them.", "structure": {"cell": {"a": 9.622, "c": 11.714}, "sites": [["Na", "8c", 0, 0, 0.1747], ["Na", "8d", 0.2708, 0.25, 0.125], ["S", "16e", 0.0325, 0.2531, 0.2968], ["S", "16e", 0.1171, 0.6468, 0.6483]], "relaxed_in": "r²SCAN", "starting_structure": "a measured one from the Crystallography Open Database", "slab": {"atoms": 120, "thickness_A": 22.2, "surface_cell": {"a": 8.98, "b": 13.61, "gamma": 90.0}}}, "values": {"mean_surface_energy_J_per_m2": 0.28, "ionisation_energy_eV": [4.6, 4.92], "electron_affinity_eV": [2.31, 2.64], "ionisation_energy_hse06_eV": [5.07, 5.38], "electron_affinity_hse06_eV": [1.98, 2.29], "filled_surface_states_above_valence_top_eV": 0.29, "mean_tensile_surface_stress_averaged_over_directions_N_per_m": 0.0, "outer_atoms_move_out_from_slab_middle_A": [{"Na": -0.42}, {"Na": -0.55}]}, "ground_state": {"method": "r²SCAN", "program": "dft", "energy_above_hull_meV_per_atom": 0, "magnetic_order": "none"}, "notes_on_the_results": {"notes": ["Another cut of this face, which the learned potential puts about as low or lower, wasn't calculated to the end or failed a check."]}, "run_times": {"this_property": ["The learned potential PET-OMat, first guess at the structure, which DFT may not use (24 atoms): 10 s on 4 vCPUs (AMD EPYC).", "The learned potential PET-OMat, screening and relaxations of candidate slabs, 4 runs (at most 128 atoms): from 2.0 min (1 face) to 8.6 min (13 faces) on 16 vCPUs (AMD EPYC), summing to 15 min.", "r²SCAN relaxation in a fixed cell, 3 runs (48 atoms, 4 k-points, cell with vacuum): from 49 s (5 steps) to 57 s (6 steps) on 4 vCPUs, summing to 2.6 min.", "r²SCAN relaxation in a fixed cell (72 atoms, 4 k-points, cell with vacuum, 7 steps): 2.1 min on 16 vCPUs (Intel Xeon).", "r²SCAN single point, 2 runs (48 atoms, 9 k-points, cell with vacuum): 14 to 15 s each on 16 vCPUs (AMD EPYC).", "r²SCAN single point, 4 runs: from 21 s (24 atoms, 45 k-points) to 76 s (48 atoms, 9 k-points, cell with vacuum) on 4 vCPUs, summing to 2.5 min.", "r²SCAN single point (72 atoms, 6 k-points, cell with vacuum): 4 s on one H100 GPU.", "r²SCAN relaxation in a fixed cell, 4 runs (4 k-points, cell with vacuum): from 28 s (72 atoms, 6 steps) to 1.7 min (120 atoms, 6 steps) on 16 vCPUs (AMD EPYC), summing to 3.1 min.", "r²SCAN single point, 15 runs: from 13 s (48 atoms, 4 k-points, cell with vacuum) to 4.3 min (120 atoms, 28 k-points, cell with vacuum) on 16 vCPUs (AMD EPYC), summing to 20 min.", "r²SCAN single point, 3 runs: from 19 s (24 atoms, 36 k-points) to 36 s (48 atoms, 4 k-points, cell with vacuum) on 4 vCPUs (AMD EPYC), summing to 84 s.", "r²SCAN single point with band energies, 4 runs (cell with vacuum): from 32 s (72 atoms, 9 k-points, bands at 8 k-points) to 3.2 min (120 atoms, 6 k-points, bands at 17 k-points) on 16 vCPUs (AMD EPYC), summing to 5.5 min.", "r²SCAN single point with band energies (24 atoms, 16 k-points, bands at 1 k-point): 11 s on 4 vCPUs (AMD EPYC).", "HSE06 single point with band energies (24 atoms, 16 k-points, bands at 5 k-points): 42 s on 16 vCPUs (AMD EPYC).", "HSE06 single point, 4 runs (cell with vacuum): from 55 s (48 atoms, 4 k-points) to 79 s (72 atoms, 2 k-points) on 16 vCPUs (AMD EPYC), summing to 4.6 min.", "Together these used 14 vCPU-hours and 4 s of an H100.", "These runs were for 7 cuts of its faces together."]}}